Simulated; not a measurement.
{"material": "amorphous SiO₂/largely crystalline HfO₂ with an oxide layer of 50% Hg and 50% Lu", "family": "dipole layers between amorphous silica and largely crystalline hafnia", "design": {"dopant": "Lu", "codopant": "Hg", "share": 50}, "added_cations_1e14_per_cm2": {"Hg": 3.63, "Lu": 3.63}, "method": "Learned potentials made this structure. NEP89 quenched the two films, and PET-MAD relaxed them, and then, with every mass set to 25 u, melted the middle of the stack at 5000 K, held it at 3200 K for 4.5 ps, cooled it to 1400 K in 9 ps and then to 100 K, and relaxed it. r²SCAN at 500 eV (PAW, Γ point, dipole correction) then relaxed it for up to 12 steps, towards 0.12 eV/Å. Atoms tagged 0 stayed where the potentials put them, and those tagged 2 moved as one body. The undoped stacks' and crystalline oxides' values were calculated beforehand in the DFT code, with the same PAW files. A threshold shift is the vacuum step of a blank, which is the same stack with a layer of HfO₂, less this stack's.", "check_against_measurements": "This method missed its check: for six elements, differences between mean shifts were 0.32 V off, where 0.25 was allowed and predicting no change gives 0.44. That supports a large change's direction, and not its size. The other quantities are unchecked. No measured shift was compared for Hg. No measured shift was compared for Lu.", "limits": "There is no silicon channel, gate metal or fixed charge, and the layer was put at the interface by hand. The potentials have no explicit long-range electrostatics. PET-MAD's energies favour large dipoles more than r²SCAN's do, so it probably exaggerates differences between layers. The slab's free faces can set its gap. The melt's height is fixed by an assumed volume for each oxide, which the added thickness mostly repeats.", "note": "This is one small glass. Its step scatters from glass to glass by 0.6 to 1.2 V, depending on the layer, so only the mean of many is a prediction. A state's shares are as the DFT code divides it among the atoms, and another division would give other shares.", "zero_of_the_shifts": "The blank only adds HfO₂ to HfO₂, which should shift nothing, yet its vacuum step lies 0.26 ± 0.05 V from that of the stack with no layer, for an unknown cause. So the zero of these shifts is unsure by about that much, and those from the blank were mostly more negative than the measured ones.", "left_out_of_the_mean_because": "the gap was under 0.2 eV", "r2SCAN": {"vacuum_step_hafnia_less_silica_eV": -0.687, "slab_gap_eV": 0.029, "highest_filled_state_shares": {"O": 0.73, "Si": 0.01, "Hf": 0.03, "Lu": 0.03, "Hg": 0.21}, "lowest_empty_state_shares": {"O": 0.73, "Si": 0.01, "Hf": 0.02, "Lu": 0.03, "Hg": 0.21}, "threshold_shift_V": -1.09, "largest_force_left_eV_per_angstrom": 0.07, "dopants": {"Hg": {"effective_coordination_number": 2.6, "oxygen_bond_angstrom": 2.213, "share_of_its_oxygens_on_Si": 0.67, "share_of_its_oxygens_on_Hf": 0.5}, "Lu": {"effective_coordination_number": 4.99, "oxygen_bond_angstrom": 2.187, "share_of_its_oxygens_on_Si": 0.53, "share_of_its_oxygens_on_Hf": 0.53}}, "Si_O_Si_bridges": 40, "oxygens_on_one_Si": 16, "O_O_bonds": 0}, "structure_from_the_learned_potentials": {"cell_angstrom": [10.5, 10.5, 29.0], "elements": "O O Si O Si Si Si O O O O Si O O O O O O O Si O Si O Si O Si Si O O Si O Si O O O O O Si O O Si O Si Si O O Si O O O O Si Si O O O Si O Si O O O O O O O O Si O Si Si O O O O O Hf O O Hf Hf Hf O O Hf O O O O O Hf O O Hf Hf Hf Hf O O O O O Hf O Hf O O O Hf O O O O O O O Hf Hf Hf Hf Hf O Hf Hf O O O O O O Hf O O Hf O O O Hf O O Hf O O O Lu Hg Lu O Hg O O Hg Lu Hg Lu O O O O O O O", "tags": "101011100100100101101010100100100100001110111010000001001110011101100010112121111111211222211212121111211221211222221111112121111111211112211111111111111111111111", "positions_angstrom": [[3.513, 1.369, 9.952], [4.858, 1.587, 7.528], [4.968, 6.837, 9.423], [4.294, 5.002, 6.606], [2.106, 3.796, 13.026], [3.146, 1.093, 11.549], [8.512, 7.886, 15.863], [9.667, 4.363, 6.01], [8.791, 8.791, 8.154], [0.742, 6.221, 15.004], [9.619, 6.216, 7.674], [8.195, 3.984, 6.631], [4.059, 5.959, 10.424], [8.882, 0.385, 5.059], [7.023, 5.058, 6.275], [9.728, 3.413, 10.373], [2.601, 3.229, 5.795], [2.069, 10.389, 11.66], [7.386, 4.806, 10.606], [2.325, 1.642, 5.895], [4.469, 6.494, 13.008], [7.65, 1.052, 5.905], [2.337, 5.131, 12.023], [9.894, 7.629, 8.41], [4.656, 9.296, 14.522], [5.708, 5.776, 6.863], [1.197, 8.036, 6.134], [9.78, 8.75, 15.416], [0.794, 8.129, 7.732], [0.125, 5.529, 6.58], [5.725, 7.892, 10.375], [8.999, 10.402, 8.16], [2.305, 1.253, 7.498], [8.176, 6.808, 14.661], [0.942, 1.291, 5.153], [7.701, 0.554, 7.457], [5.988, 5.991, 8.451], [3.509, 1.893, 8.405], [6.772, 10.207, 10.545], [6.792, 8.78, 12.82], [3.401, 6.43, 11.854], [0.524, 9.231, 5.282], [6.828, 8.722, 11.222], [4.752, 0.333, 14.076], [0.471, 3.875, 13.207], [8.339, 3.732, 8.228], [1.678, 8.979, 12.431], [3.242, 3.494, 8.415], [4.696, 9.592, 6.971], [5.389, 7.23, 6.201], [7.774, 2.646, 5.852], [4.857, 0.524, 6.27], [4.173, 8.086, 6.879], [8.275, 8.086, 10.891], [3.883, 7.493, 8.373], [3.593, 0.827, 5.286], [8.186, 3.645, 9.853], [3.633, 1.135, 14.946], [9.709, 7.604, 11.402], [1.544, 5.079, 7.24], [6.196, 0.616, 5.372], [8.535, 0.701, 12.179], [2.464, 2.49, 12.119], [10.346, 7.198, 9.922], [0.556, 6.672, 5.514], [9.184, 0.409, 9.661], [2.471, 7.741, 11.652], [10.387, 0.167, 5.639], [2.803, 8.039, 6.018], [2.924, 4.26, 7.01], [7.955, 0.788, 10.667], [10.269, 0.291, 7.25], [5.008, 2.735, 20.38], [8.582, 1.099, 21.129], [6.06, 4.57, 22.117], [2.544, 6.303, 21.209], [1.785, 6.316, 23.094], [4.987, 6.334, 20.731], [2.027, 2.638, 17.335], [1.751, 6.534, 19.131], [8.784, 4.524, 19.063], [3.398, 1.173, 16.897], [6.257, 0.905, 14.362], [8.45, 8.196, 21.042], [9.47, 1.068, 22.872], [0.393, 0.664, 19.338], [4.745, 3.049, 16.607], [6.058, 1.07, 22.124], [8.256, 2.818, 23.218], [3.115, 8.068, 23.055], [6.948, 6.322, 21.499], [5.259, 4.75, 18.752], [8.25, 3.946, 14.225], [1.785, 9.814, 23.097], [4.026, 8.064, 21.222], [6.949, 2.819, 21.499], [8.887, 1.061, 19.098], [8.254, 6.312, 23.214], [7.643, 6.279, 19.528], [7.525, 2.817, 19.572], [8.412, 7.072, 17.262], [0.616, 8.215, 17.924], [9.472, 4.568, 22.859], [8.766, 9.602, 18.279], [1.554, 2.549, 19.292], [3.111, 1.066, 23.045], [0.034, 2.81, 22.156], [1.897, 8.948, 13.981], [6.949, 9.82, 21.502], [8.511, 4.524, 21.111], [0.582, 8.119, 20.211], [8.254, 9.814, 23.225], [0.033, 6.315, 22.158], [0.032, 9.814, 22.167], [6.058, 8.07, 22.126], [0.745, 4.563, 23.932], [3.928, 4.602, 20.982], [4.005, 1.011, 21.185], [6.662, 9.878, 17.743], [9.635, 5.454, 14.196], [5.901, 2.915, 18.21], [4.418, 0.705, 12.464], [9.47, 8.068, 22.868], [9.389, 7.82, 19.112], [3.113, 4.57, 23.044], [3.123, 8.071, 19.349], [2.987, 1.034, 19.254], [2.504, 9.87, 21.211], [5.921, 8.163, 18.236], [2.412, 4.496, 19.45], [6.259, 6.235, 17.784], [4.955, 9.791, 20.766], [0.745, 1.068, 23.941], [8.587, 2.918, 15.897], [7.252, 8.986, 15.816], [9.237, 1.347, 14.928], [5.628, 6.242, 15.981], [1.784, 2.815, 23.092], [0.744, 8.062, 23.939], [7.038, 0.058, 19.605], [1.74, 9.606, 19.114], [10.118, 4.104, 16.082], [2.368, 9.96, 17.134], [2.519, 2.703, 21.21], [5.707, 7.556, 14.348], [0.593, 4.899, 10.654], [1.725, 4.59, 16.21], [2.285, 6.311, 17.221], [5.241, 3.656, 14.619], [7.487, 4.252, 17.421], [10.05, 2.961, 18.92], [9.795, 2.238, 12.759], [8.014, 10.312, 14.172], [6.31, 4.224, 12.348], [1.363, 8.174, 15.882], [7.416, 2.243, 10.251], [7.78, 1.55, 17.352], [9.756, 6.267, 12.295], [0.076, 8.793, 12.044], [5.21, 0.793, 17.741], [2.784, 3.998, 14.433], [10.287, 5.838, 18.999]]}, "structure_after_r2SCAN": {"cell_angstrom": [10.5, 10.5, 29.0], "elements": "O O Si O Si Si Si O O O O Si O O O O O O O Si O Si O Si O Si Si O O Si O Si O O O O O Si O O Si O Si Si O O Si O O O O Si Si O O O Si O Si O O O O O O O O Si O Si Si O O O O O Hf O O Hf Hf Hf O O Hf O O O O O Hf O O Hf Hf Hf Hf O O O O O Hf O Hf O O O Hf O O O O O O O Hf Hf Hf Hf Hf O Hf Hf O O O O O O Hf O O Hf O O O Hf O O Hf O O O Lu Hg Lu O Hg O O Hg Lu Hg Lu O O O O O O O", "tags": "101011100100100101101010100100100100001110111010000001001110011101100010112121111111211222211212121111211221211222221111112121111111211112211111111111111111111111", "positions_angstrom": [[3.49, 1.358, 9.935], [4.858, 1.587, 7.528], [4.959, 6.829, 9.408], [4.294, 5.002, 6.606], [2.045, 3.851, 12.929], [3.073, 1.12, 11.505], [8.376, 7.973, 15.748], [9.667, 4.363, 6.01], [8.791, 8.791, 8.154], [0.646, 6.326, 14.861], [9.619, 6.216, 7.674], [8.195, 3.984, 6.631], [4.035, 5.948, 10.389], [8.882, 0.385, 5.059], [7.023, 5.058, 6.275], [9.687, 3.359, 10.381], [2.601, 3.229, 5.795], [1.975, 10.432, 11.622], [7.4, 4.839, 10.584], [2.325, 1.642, 5.895], [4.417, 6.502, 12.944], [7.65, 1.052, 5.905], [2.25, 5.18, 11.939], [9.894, 7.629, 8.41], [4.576, 9.43, 14.534], [5.708, 5.776, 6.863], [1.197, 8.036, 6.134], [9.669, 8.845, 15.408], [0.794, 8.129, 7.732], [0.125, 5.529, 6.58], [5.688, 7.891, 10.37], [8.999, 10.402, 8.16], [2.305, 1.253, 7.498], [8.102, 6.898, 14.538], [0.942, 1.291, 5.153], [7.701, 0.554, 7.457], [5.988, 5.991, 8.451], [3.509, 1.893, 8.405], [6.752, 10.219, 10.45], [6.685, 8.905, 12.758], [3.341, 6.445, 11.781], [0.524, 9.231, 5.282], [6.786, 8.762, 11.165], [4.598, 0.461, 14.042], [0.42, 3.887, 13.179], [8.339, 3.732, 8.228], [1.629, 9.007, 12.371], [3.242, 3.494, 8.415], [4.696, 9.592, 6.971], [5.389, 7.23, 6.201], [7.774, 2.646, 5.852], [4.857, 0.524, 6.27], [4.173, 8.086, 6.879], [8.224, 8.083, 10.907], [3.883, 7.493, 8.373], [3.593, 0.827, 5.286], [8.159, 3.637, 9.841], [3.409, 1.236, 14.826], [9.664, 7.6, 11.385], [1.544, 5.079, 7.24], [6.196, 0.616, 5.372], [8.471, 0.733, 12.142], [2.417, 2.535, 12.057], [10.33, 7.213, 9.921], [0.556, 6.672, 5.514], [9.176, 0.438, 9.655], [2.457, 7.791, 11.607], [10.387, 0.167, 5.639], [2.803, 8.039, 6.018], [2.924, 4.26, 7.01], [7.917, 0.814, 10.618], [10.269, 0.291, 7.25], [4.711, 2.879, 20.222], [8.245, 1.213, 20.994], [5.726, 4.708, 21.981], [2.215, 6.43, 21.076], [1.451, 6.454, 22.958], [4.664, 6.458, 20.585], [1.704, 2.748, 17.181], [1.48, 6.635, 19.006], [8.511, 4.642, 18.966], [3.124, 1.317, 16.77], [6.082, 1.096, 14.342], [8.123, 8.315, 20.898], [9.136, 1.205, 22.735], [0.105, 0.815, 19.232], [4.372, 3.18, 16.555], [5.724, 1.207, 21.988], [7.922, 2.955, 23.082], [2.781, 8.206, 22.919], [6.614, 6.46, 21.362], [5.056, 4.884, 18.558], [8.012, 4.034, 14.16], [1.452, 9.951, 22.961], [3.717, 8.199, 21.104], [6.615, 2.956, 21.363], [8.597, 1.167, 18.977], [7.92, 6.45, 23.078], [7.335, 6.419, 19.373], [7.247, 2.928, 19.449], [8.194, 7.148, 17.133], [0.364, 8.296, 17.939], [9.138, 4.706, 22.722], [8.488, 9.703, 18.133], [1.252, 2.698, 19.134], [2.777, 1.203, 22.908], [-0.3, 2.948, 22.019], [1.853, 9.004, 13.931], [6.615, 9.957, 21.366], [8.164, 4.671, 20.982], [0.232, 8.35, 20.014], [7.92, 9.951, 23.088], [-0.301, 6.453, 22.022], [-0.302, 9.951, 22.031], [5.724, 8.207, 21.989], [0.412, 4.701, 23.795], [3.603, 4.731, 20.921], [3.698, 1.156, 21.071], [6.38, 10.003, 17.567], [9.546, 5.501, 14.13], [5.633, 3.018, 18.094], [4.34, 0.723, 12.415], [9.137, 8.206, 22.731], [8.978, 7.926, 18.987], [2.779, 4.707, 22.907], [2.796, 8.214, 19.247], [2.696, 1.193, 19.096], [2.186, 10.029, 21.073], [5.636, 8.258, 17.963], [2.124, 4.624, 19.281], [6.037, 6.326, 17.614], [4.63, 9.932, 20.621], [0.411, 1.206, 23.804], [8.417, 3.023, 15.844], [7.103, 9.049, 15.671], [9.086, 1.47, 14.882], [5.453, 6.187, 15.76], [1.45, 2.952, 22.956], [0.41, 8.2, 23.803], [6.742, 0.133, 19.442], [1.518, 9.826, 19.0], [9.97, 4.232, 15.886], [2.084, 10.086, 17.009], [2.219, 2.858, 21.076], [5.617, 7.686, 14.247], [0.502, 4.921, 10.522], [1.618, 4.708, 16.08], [2.069, 6.472, 17.107], [5.099, 3.991, 14.693], [7.284, 4.361, 17.289], [9.747, 3.084, 18.689], [9.824, 2.204, 12.701], [7.831, 10.468, 14.119], [6.377, 4.407, 12.383], [1.223, 8.29, 15.807], [7.348, 2.262, 10.225], [7.497, 1.654, 17.222], [9.701, 6.237, 12.226], [0.032, 8.783, 12.03], [4.932, 0.908, 17.595], [2.756, 4.121, 14.32], [9.994, 5.984, 18.942]]}, "run_times": ["melt and quench of 2 cells with the learned potential PET-MAD, 64 runs (162 atoms): 2,402 to 5,779 s each on 4 vCPUs (AMD EPYC, Intel Xeon).", "r²SCAN relaxation, 122 runs (162 atoms): 155 to 1,559 s each on 16 vCPUs (AMD EPYC, Intel Xeon).", "HSE06 single point, 3 runs (162 atoms): 502 to 911 s each on 16 vCPUs (AMD EPYC, Intel Xeon)."]}